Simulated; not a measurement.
{"what": "the O 1s XPS line, atom by atom", "series": ["the O 1s line in this stack, by the atom's bonds and depth, with typical atoms of the commonest and the most unlike bondings", "the O 1s line of O in each bonding at an interface, from that of the amorphous HfO₂ there, by the stack"], "stack": "amorphous HfO₂ on monolayer WSe₂", "model": "The clean cell has 210 atoms and is 13.2 × 11.4 Å in the plane. It repeats 6 Å of monolayer WSe₂ and 14 Å of amorphous HfO₂, with no vacuum. The periodic stack alternates unstrained monolayer WSe₂ with amorphous HfO₂, whose outermost O atoms are 12 Å apart, across van der Waals gaps. Two Se atoms have weak bonds, of 3.2 and 3.3 Å, to exposed Hf. The oxide's faces have 2.7 hydroxyl groups per nm². The oxide was melted and quenched alone, between flat walls, on the learned potential NEP89, and then annealed on the learned potential PET-MAD, while a restraint kept the film from polarising along the normal. This one was chosen from 8 that r²SCAN+rVV10 relaxed, by their energies, gaps, built-in fields and odd coordinations. r²SCAN+rVV10 aged it by keeping whichever of 126 local disturbances lowered it, and relaxed its atoms and its period. It is one model of many possible local structures.", "method": "XPS binding energies by ΔSCF in VASP 6.6.1, with plane waves to 420 eV and PAW potentials, in the screened hybrid HSE06, the meta-GGA r²SCAN and the GGA PBEsol, each self-consistent. A binding energy is the total energy with one core electron taken from one atom, less the ground state's, with the atoms held. The valence electrons relax about the hole. The hole is spherical and has no spin, and the other core electrons are frozen, so there are no multiplets, spin–orbit splittings, satellites or widths. The structures were relaxed beforehand in our DFT code's HSE06 with D3(BJ). The runs have the one k-point (¼, ¼, ¼). The electron leaves the cell, and the hole's periodic images are removed by this study's own solution of Komsa and Pasquarello's model, with the layers' calculated optical permittivities. That leaves a lone hole at its nearest interface, with the thick layer on each side going on for ever, and with any layer of under 8.5 Å between them as it is. No layer has free carriers. That model has 0.9 Å of vacuum on each side of the monolayer, which best fitted the calculated potential about holes in such stacks. The PAW files are H, Hf_sv_GW, O, Se_GW and W_sv_GW. VASP's warning from BRMIX comes once, as a charged cell's run starts from neutral atoms' densities, and is harmless there. Where mixing didn't settle, a run went on by direct minimisation, and any error from FEXCP is that first try's.", "known_errors": "Against measurements, this study's HSE06 values (r²SCAN's at metals) were off on average by 0.32 eV (28.4%) in 55 shifts of atoms at interfaces or defects (with the right sign in 50 of the 51 of 0.3 eV or more), 0.33 eV (12.1%) in 16 shifts between layers (with the right sign in 16 of the 16 of 0.3 eV or more) and 0.42 eV (42% of a typical shift of 1 eV) in 38 lines counted from another element's or from a metal's Fermi level. Our marks are 25% with nine right signs in ten for each of the first two groups, and 0.5 eV for the third. By those, the first misses. Without GeO₂'s values, whose miss led us to change Ge's PAW file, the first group was 0.29 eV (26.6%) off, and the first misses. 49 more measured values have no calculated one. A measured peak's assignment to a bonding is itself often inferred, and some were measured on another shell, as Ga's and Ge's 3d. Of the shifts in the first two groups, O's 12 were 0.50 eV (32.1%) off. As a test of the frozen core, HSE06's shifts between gas molecules were set against all-electron ΔSCF in PySCF: O 1s was, on average over 15 shifts, 0.02 eV (1%) off. In r²SCAN, a cell of twice the area moved six shifts in three clean stacks by up to 0.04 eV (4% of a shift of 1 eV), and a 4 × 4 mesh of k-points by up to 0.01. A shift between two layers includes this model's interface dipole. Its error can only be judged from the band offsets, which have the functional's own error too.", "conventions": "A shift is positive where the binding energy is higher, and counts from a layer's mean line in the clean stack: O 1s from that of the amorphous HfO₂. A mean line is that of the layer's regular inner atoms, with their mean initial state and the mean screening of up to three of them. A shift's initial-state part is that of the core's Kohn–Sham level in the ground state, and its final-state part is the rest, which comes from how the hole is screened. Each binding energy is calculated as a difference from the same line in a gas, and put on an absolute scale by the measured O 1s at 539.9 eV in H₂O (as given in Huang, J. Chem. Theory Comput., 20, 7990, 2024). A shift uses no measured value. The valence edge of monolayer WSe₂ is the lone sheet's, at the layer's middle in the clean stack, in each functional's own bands, and a crystal's includes spin–orbit coupling. Its distance from this cell's last filled level is our DFT code's, with r²SCAN's for PBEsol. A measurement from the Fermi level is higher by that level's height over the edge. An IAO charge is an atom's charge in our DFT code's intrinsic atomic orbitals, in HSE06, without the hole. Atoms keep their numbers in the clean stack. A depth counts from the plane that divides two layers, which an interface's own atoms can lie on either side of. Interface 1 is monolayer WSe₂ under amorphous HfO₂. Interface 2 is monolayer WSe₂ over amorphous HfO₂.", "mean_lines": [{"line": "O 1s", "layer": "amorphous HfO₂", "inner_atoms": 68, "of_which_a_hole_counts_in_the_mean": 3, "shift_eV": "the zero", "O 1s binding energy from the valence edge of monolayer WSe₂, eV": {"HSE06": 529.74, "r²SCAN": 529.91, "PBEsol": 530.18}, "standard_deviation_of_their_initial_state_shifts_in_PBEsol_eV": 0.26, "slope_of_the_layer's_initial_state_shifts_along_z_in_PBEsol_eV_per_nm": -0.06, "part of the line that is screening by the other layers, in the continuum model, eV": 0.0}], "atoms_with_a_hole": [{"atom": "O195", "place": "1.2 Å into the amorphous HfO₂ from interface 1", "bonds_angstrom": {"H205": 0.969, "Hf51": 1.921}, "bond_angles_degrees": [131], "iao_charge": -0.76, "O 1s shift, eV": {"HSE06": -0.21, "r²SCAN": -0.13, "PBEsol": -0.2}, "parts_of_PBEsol's_shift_eV": {"initial_state": -0.76, "final_state": 0.56}}, {"atom": "O159", "place": "1.5 Å into the amorphous HfO₂ from interface 1", "bonds_angstrom": {"H203": 0.963, "Hf74": 2.146, "Hf64": 2.178}, "bond_angles_degrees": [99, 118, 122], "iao_charge": -0.78, "O 1s shift, eV": {"HSE06": 1.51, "r²SCAN": 1.5, "PBEsol": 1.36}, "parts_of_PBEsol's_shift_eV": {"initial_state": 0.69, "final_state": 0.67}}, {"atom": "O140", "place": "4.1 Å into the amorphous HfO₂ from interface 1", "bonds_angstrom": {"Hf81": 2.065, "Hf86": 2.264, "Hf51": 2.286, "Hf91": 2.36, "Hf68": 2.688}, "iao_charge": -0.81, "O 1s shift, eV": {"HSE06": 0.01, "r²SCAN": 0.0, "PBEsol": 0.02}, "parts_of_PBEsol's_shift_eV": {"initial_state": 0.06, "final_state": -0.04}}, {"atom": "O123", "place": "4.9 Å into the amorphous HfO₂ from interface 1", "bonds_angstrom": {"Hf79": 2.026, "Hf96": 2.033, "Hf89": 2.261}, "bond_angles_degrees": [103, 105, 130], "iao_charge": -0.78, "O 1s shift, eV": {"HSE06": -0.3, "r²SCAN": -0.27, "PBEsol": -0.27}, "parts_of_PBEsol's_shift_eV": {"initial_state": -0.3, "final_state": 0.03}}, {"atom": "O170", "place": "6.6 Å into the amorphous HfO₂ from interface 2", "bonds_angstrom": {"Hf81": 2.047, "Hf49": 2.131, "Hf79": 2.227, "Hf62": 2.823}, "iao_charge": -0.8, "O 1s shift, eV": {"HSE06": 0.06, "r²SCAN": 0.06, "PBEsol": 0.05}, "parts_of_PBEsol's_shift_eV": {"initial_state": 0.09, "final_state": -0.04}}, {"atom": "O199", "place": "6.4 Å into the amorphous HfO₂ from interface 2", "bonds_angstrom": {"Hf66": 2.058, "Hf79": 2.131, "Hf62": 2.137}, "bond_angles_degrees": [107, 111, 113], "iao_charge": -0.78, "O 1s shift, eV": {"HSE06": 0.33, "r²SCAN": 0.33, "PBEsol": 0.31}, "parts_of_PBEsol's_shift_eV": {"initial_state": 0.3, "final_state": 0.01}}, {"atom": "O130", "place": "5.5 Å into the amorphous HfO₂ from interface 2", "bonds_angstrom": {"Hf90": 1.982, "Hf70": 2.011}, "bond_angles_degrees": [104], "iao_charge": -0.77, "O 1s shift, eV": {"HSE06": -0.61, "r²SCAN": -0.57, "PBEsol": -0.55}, "parts_of_PBEsol's_shift_eV": {"initial_state": -0.46, "final_state": -0.09}}, {"atom": "O137", "place": "3.0 Å into the amorphous HfO₂ from interface 2", "bonds_angstrom": {"Hf69": 2.086, "Hf76": 2.116, "Hf67": 2.358, "Hf59": 2.439}, "iao_charge": -0.82, "O 1s shift, eV": {"HSE06": -0.15, "r²SCAN": -0.15, "PBEsol": -0.13}, "parts_of_PBEsol's_shift_eV": {"initial_state": -0.13, "final_state": 0.0}}, {"atom": "O100", "place": "1.8 Å into the amorphous HfO₂ from interface 2", "bonds_angstrom": {"Hf85": 1.927, "Hf61": 1.962}, "bond_angles_degrees": [111], "iao_charge": -0.72, "O 1s shift, eV": {"HSE06": -0.91, "r²SCAN": -0.86, "PBEsol": -0.82}, "parts_of_PBEsol's_shift_eV": {"initial_state": -0.82, "final_state": 0.0}}, {"atom": "O125", "place": "1.5 Å into the amorphous HfO₂ from interface 2", "bonds_angstrom": {"Hf78": 2.081, "Hf59": 2.089, "Hf65": 2.132}, "bond_angles_degrees": [100, 119, 129], "iao_charge": -0.78, "O 1s shift, eV": {"HSE06": -0.15, "r²SCAN": -0.14, "PBEsol": -0.13}, "parts_of_PBEsol's_shift_eV": {"initial_state": -0.06, "final_state": -0.07}}], "agreement_of_the_functionals_on_those_shifts": {"margin": 0.1, "all methods": {"on_each_atom's_sign": {"agree": 8, "disagree": 0, "too_close_to_tell": 2}, "on_each_pair's_order": {"agree": 40, "disagree": 0, "too_close_to_tell": 5}}, "r²SCAN against HSE06": {"on_each_atom's_sign": {"agree": 8, "disagree": 0, "too_close_to_tell": 2}, "on_each_pair's_order": {"agree": 40, "disagree": 0, "too_close_to_tell": 5}, "mean_difference": 0.019, "mean_absolute_difference_as_percent_of_the_mean_size": 5.4, "mean_absolute_difference_in_changes_between_atoms_as_percent_of_their_mean_size": 5.0}, "PBEsol against HSE06": {"on_each_atom's_sign": {"agree": 8, "disagree": 0, "too_close_to_tell": 2}, "on_each_pair's_order": {"agree": 40, "disagree": 0, "too_close_to_tell": 5}, "mean_difference": 0.006, "mean_absolute_difference_as_percent_of_the_mean_size": 9.9, "mean_absolute_difference_in_changes_between_atoms_as_percent_of_their_mean_size": 9.6}}, "PBEsol's initial-state shifts of all the O atoms, with no hole": [{"layer": "amorphous HfO₂", "bonded_to": "one H and one Hf", "atoms": 1, "mean_eV": -0.76}, {"layer": "amorphous HfO₂", "bonded_to": "two Hf and one H", "atoms": 7, "mean_eV": 0.51, "range_eV": [0.1, 0.79]}, {"layer": "amorphous HfO₂", "bonded_to": "two Hf", "atoms": 10, "mean_eV": -0.65, "range_eV": [-1.04, -0.42]}, {"layer": "amorphous HfO₂", "bonded_to": "three Hf", "atoms": 54, "mean_eV": -0.09, "range_eV": [-0.63, 0.49]}, {"layer": "amorphous HfO₂", "bonded_to": "four Hf", "atoms": 31, "mean_eV": 0.06, "range_eV": [-0.65, 0.61]}, {"layer": "amorphous HfO₂", "bonded_to": "five Hf", "atoms": 1, "mean_eV": 0.06}], "median minutes for one hole on 32 CPUs, with each functional starting from the last one's orbitals": {"PBEsol": 4.5, "r²SCAN": 5.0, "HSE06": 29.2}, "run_times": ["single points of the ground state in VASP, in PBEsol, then r²SCAN, then HSE06 (210 atoms): 3,666 s on 32 vCPUs (AMD EPYC).", "single points with a core hole in VASP, in PBEsol, then r²SCAN, then HSE06, 10 runs (210 atoms): 1,806 to 4,719 s each on 32 vCPUs (AMD EPYC, Intel Xeon)."]}